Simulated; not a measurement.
{"formula": "SrAg3Au9", "space_group": "C2/m", "property": "electric field gradients and quadrupole couplings", "method": {"name": "r²SCAN", "program": "dft", "known_error": "These runs use's own PAW data, which differ from the ground state's."}, "notes": ["The gradients are for atoms at rest. Vzz is the tensor's principal value of largest size. A coupling is the size of eQVzz/h, for the isotope's tabulated quadrupole moment Q (Stone, IAEA, INDC(NDS)-0833, 2021). A site's number counts its element's sites in the structure's order.", "Spin–orbit coupling is left out, which can move the gradients at and beside Au. In our tests it moved some heavy elements' by next to nothing, and Bi's in Bi₂Se₃ by over half."], "caution": "Some of these results are doubtful; see the notes after them.", "structure": {"cell": {"a": 5.639, "b": 13.335, "c": 7.243, "beta": 112.8}, "sites": [["Sr", "2a", 0, 0, 0], ["Ag", "2c", 0, 0, 0.5], ["Ag", "4e", 0.25, 0.25, 0], ["Au", "2d", 0, 0.5, 0.5], ["Au", "8j", 0.1082, 0.3908, 0.2172], ["Au", "8j", 0.1694, 0.175, 0.3475]], "relaxed_in": "r²SCAN", "starting_structure": "a calculated one from the Alexandria database"}, "values": {"sites": {"Sr": {"Vzz_1e21_V_per_m2": 0.5, "asymmetry": 0.37, "isotope": "87Sr", "quadrupole_coupling_size_MHz": 3.71, "highest_NQR_line_MHz": 0.611}, "Ag1": {"Vzz_1e21_V_per_m2": 6.98, "asymmetry": 0.85}, "Ag2": {"Vzz_1e21_V_per_m2": 7.2, "asymmetry": 0.65}, "Au1": {"Vzz_1e21_V_per_m2": 16.0, "asymmetry": 0.9, "Vzz_axis": "at 71° to its shortest bond (to Au)", "isotope": "197Au", "quadrupole_coupling_size_MHz": 211, "highest_NQR_line_MHz": 119}, "Au2": {"Vzz_1e21_V_per_m2": -19.0, "asymmetry": 0.16, "Vzz_axis": "at 27° to its shortest bond (to Ag)", "isotope": "197Au", "quadrupole_coupling_size_MHz": 251, "highest_NQR_line_MHz": 126}, "Au3": {"Vzz_1e21_V_per_m2": -10.1, "asymmetry": 0.85, "Vzz_axis": "at 88° to its shortest bond (to Au)", "isotope": "197Au", "quadrupole_coupling_size_MHz": 133, "highest_NQR_line_MHz": 74.2}}}, "ground_state": {"method": "r²SCAN", "program": "dft", "energy_above_hull_meV_per_atom": 54, "magnetic_order": "none"}, "notes_on_the_results": {"notes": ["By Löwdin's projections in the DFT code, Au1's d orbitals hold 9.74 electrons, and dxy + dx²−y² − (dxz + dyz)/2 − dz² is −0.02, with z along the axis of Vzz; Au2's d orbitals hold 9.77 electrons, and dxy + dx²−y² − (dxz + dyz)/2 − dz² is +0.03, with z along the axis of Vzz; Au3's d orbitals hold 9.81 electrons, and dxy + dx²−y² − (dxz + dyz)/2 − dz² is +0.01, with z along the axis of Vzz. These counts move charge from anions to cations, so they compare only between sites with like neighbours, and to about 0.03 electron. A positive imbalance makes Vzz more positive, but uneven p orbitals, which aren't counted, often outweigh it.", "The gradient at Au1, Au2 and Au3 is less sure than the known error says. Those of linear gold(I) were 11 to 38% too small, and those of square-planar gold(III) up to 1.9 mm/s off, most of all where the measured one is near zero.", "At Sr, Ag1 and Ag2, a coarser mesh of k-points may change the gradient by up to a quarter, or by 0.04 × 10²¹ V/m² where it is small.", "Where the asymmetry is near 1, Vzz's sign and axis say little."]}, "run_times": {"this_property": ["r²SCAN single point with electric field gradients (13 atoms, 756 k-points): 65 s on 16 vCPUs (Intel Xeon).", "r²SCAN single point with electric field gradients on a coarser k-mesh as a check (13 atoms, 420 k-points): 3.3 min on 4 vCPUs (Intel Xeon).", "r²SCAN single point (13 atoms, 420 k-points): 51 s on 16 vCPUs (Intel Xeon).", "Together these used 44 vCPU-minutes."]}}